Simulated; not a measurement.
{"formula": "PaOBr3", "space_group": "C2/m", "property": "quasiparticle band gap", "method": {"name": "G₀W₀ from r²SCAN with the DFT code's correction for the incomplete basis, without phonons or spin–orbit coupling, but for the values that name the coupling", "program": "The DFT code, with the basis correction from", "known_error": "In our tests on 2 compounds of Ce, G₀W₀ from r²SCAN with the basis correction and the self-energy's diagonal alone was 0.5 eV (382%) wider than the one measured band gap, of 0.13 eV. It lay 0.07 eV below one measured optical gap (2%), which an exciton can lower. Spin–orbit coupling was included in those tests. No compound of Pa was in those tests."}, "notes": ["For the gap with spin–orbit coupling, each band edge is moved as the coupling moves it in r²SCAN.", "Excitons absorb light below this gap: by some tens of meV in a covalent semiconductor, by up to several tenths of an eV in an oxide, and by 1 to 4 eV where molecular ions or separate groups, such as NO₂⁻ or VO₄³⁻, hold them.", "Coordinates of k are in the reciprocal axes of the conventional cell.", "The remaining notes are on the crystal's structure and ground state.", "Few compounds of Pa have been made, so a missing competing phase is likelier than usual."], "caution": "Some of these results are doubtful; see the notes after them.", "values": {"band_gap_eV": 3.78, "gap_type": "direct, or nearly so", "valence_top_at": "zone-boundary point k = (1, 0, −0.5)", "conduction_bottom_at": "zone-boundary point k = (1, 0, −0.5)", "least_direct_gap_eV": 3.78, "numerical_error_eV": 0.31, "quasiparticle_weight_at_valence_top": 0.76, "quasiparticle_weight_at_conduction_bottom": 0.68, "gap_between_the_same_states_in_r²SCAN_eV": 2.06, "gap_between_the_same_states_with_bare_exchange_eV": 15.0, "band_gap_with_spin_orbit_eV": 3.55, "valence_top_with_spin_orbit_at": "zone-boundary point k = (0, 0, 0.5)", "conduction_bottom_with_spin_orbit_at": "zone-boundary point k = (0, 0, 0.5)", "least_direct_gap_with_spin_orbit_eV": 3.55}, "structure": {"cell": {"a": 16.901, "b": 3.992, "c": 9.716, "beta": 118.69}, "sites": [["Pa", "4i", 0.2123, 0, 0.3144], ["O", "4i", 0.2704, 0, 0.585], ["Br", "4i", 0.0403, 0, 0.2492], ["Br", "4i", 0.3796, 0, 0.356], ["Br", "4i", 0.3332, 0, 0.935]], "relaxed_in": "r²SCAN+rVV10", "starting_structure": "a measured one from the Crystallography Open Database"}, "ground_state": {"method": "r²SCAN+rVV10", "program": "dft", "energy_above_hull_meV_per_atom": 0, "band_gap_eV": 2.06, "band_gap_with_spin_orbit_eV": 1.81, "magnetic_order": "none"}, "notes_on_the_results": {"notes": ["Those differ slightly, which adds to the error of any difference between the runs, and can by itself fail a check.", "G₀W₀ starts from r²SCAN without rVV10, whose gap on this structure is 2.06 eV.", "Other k-points, in another valley or along a flat band, lie so near an edge in energy that whether the gap is direct is too close to tell. Taken at face value, the valence band is 0.03 eV lower at the zone-boundary point k = (0, 0, 0.5) than at the zone-boundary point k = (1, 0, −0.5), and the conduction band is about as high at Γ as at the zone-boundary point k = (1, 0, −0.5).", "On 24 k-points, with the screening and the empty bands cut off at 100 eV, G₀W₀'s gap is an unconverged 4.56 eV between the final edge states. Extrapolating the mesh, from 12 and 24 points, changes that by 0.00 eV. The DFT code's own correction for the incomplete basis, taken from two further runs on that finer mesh, one without it and one with it and with the program's own choice of bands and screening cutoff, changes it by −0.78 eV. The numerical error is about ±0.31 eV, mostly from the basis. The basis's share of that error isn't measured for this crystal, but is taken as 40% of the correction, and at least 0.25 eV.", "The compact f levels of Pa converge very slowly with the basis in GW, so where they form a band edge, the gap rests on the DFT code's correction for that basis, and may be off by a few tenths of an eV. Its accuracy isn't established for Pa, where the error may be larger.", "An empty f level of Pa may form the conduction bottom.", "As is usual, this G₀W₀ takes only the self-energy's diagonal, and linearises the quasiparticle equation. The weights Z are from the runs without the basis correction.", "The DFT code gives the quasiparticle levels and their correction for the basis, and our own scripts extrapolate them in k-points and interpolate them onto a denser mesh of k-points.", "The remaining notes are on the crystal's structure and ground state.", "The crystal's relaxation moved far from the starting structure."]}, "run_times": {"this_property": ["G₀W₀@r²SCAN quasiparticle energies with their ground state (10 atoms, 12 k-points, 693 bands, 100 eV screening cutoff): 77 s on 4 vCPUs (Intel Xeon).", "G₀W₀@r²SCAN quasiparticle energies with their ground state (10 atoms, 24 k-points, 693 bands, 100 eV screening cutoff): 28 s on 16 vCPUs (AMD EPYC).", "r²SCAN+rVV10 single point with band energies, 2 runs (10 atoms, 36 k-points): 9 s (bands at 1 k-point) and 10 s (bands at 6 k-points) on 4 vCPUs (Intel Xeon).", "G₀W₀@r²SCAN quasiparticle energies without the basis correction, with their ground state (10 atoms, 24 k-points, 693 bands, 100 eV screening cutoff): 1.8 min on 4 vCPUs (Intel Xeon).", "G₀W₀@r²SCAN quasiparticle energies with the basis correction, with their ground state (10 atoms, 24 k-points, 433 bands, 100 eV screening cutoff): 96 s on 4 vCPUs (Intel Xeon).", "r²SCAN single point, 2 runs (10 atoms): 12 s (36 k-points) and 32 s (144 k-points) on 4 vCPUs (AMD EPYC).", "r²SCAN single point with band energies (10 atoms, 36 k-points, bands at 99 k-points): 9 s on 16 vCPUs (AMD EPYC).", "r²SCAN single point with band energies (10 atoms, 36 k-points, bands at 46 k-points): 14 s on 4 vCPUs (AMD EPYC).", "r²SCAN+SOC single point with band energies (10 atoms, 36 k-points, with a search for the band edges over many further k-points): 7 s on 16 vCPUs (AMD EPYC).", "r²SCAN single point with band energies (10 atoms, 36 k-points, bands at 1 k-point): 7 s on 4 vCPUs (Intel Xeon).", "Together these used 36 vCPU-minutes."]}}